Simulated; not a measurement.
{"formula": "AlTi4N3", "space_group": "P6_3/mmc", "property": "a calculation that gave no result", "of": "the optical frequencies, with the atoms that move in each", "method": {"name": "lattice dynamics at Γ, starting from the crystal as relaxed in r²SCANh", "program": "our DFT code", "in_general": "The harmonic frequencies at the zone centre of the primitive cell are calculated in the ground state's own method and magnetic order, for a metal or an insulator. They leave out the longitudinal shift, anharmonicity and the rest of the zone, so they can't show that a crystal is stable. Against 15 or more crystals' measurements, r²SCAN's and HSE06's highest frequency was typically 2 or 3% off, more if soft. Our DFT code gives the force constants, or VASP the forces on displaced atoms, from which our own scripts take them. The scripts impose the crystal's symmetry and the acoustic sum rule, and find the modes."}, "notes": ["Its times may leave out other runs that it had begun."], "structure": {"cell": {"a": 2.971, "c": 23.334}, "sites": [["Al", "2c", "1/3", "2/3", 0.25], ["Ti", "4e", 0, 0, 0.1544], ["Ti", "4f", "1/3", "2/3", 0.0539], ["N", "2a", 0, 0, 0], ["N", "4f", "1/3", "2/3", 0.6051]], "relaxed_in": "r²SCANh", "starting_structure": "a measured one from the Crystallography Open Database"}, "notes_on_the_results": {"notes": ["It was stopped before it finished."]}, "run_times": {"this_calculation": ["Our DFT code, r²SCANh finite-difference Γ-point phonons with their ground state, unfinished (16 atoms, 867 k-points): 10 h on 32 vCPUs (AMD EPYC)."]}}